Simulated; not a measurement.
{"formula": "Pt2IrTe6", "space_group": "C2/m", "property": "optical response and colour of a metal", "method": {"name": "r²SCAN+rVV10", "program": "dft", "known_error": "In our tests on 21 metals, its reflectance near 633 nm missed the measured one by 4 percentage points in the median, but by 19 to 28 in copper, TiN and AuAl₂, and in an earlier test by 38 in VN."}, "notes": ["The spectrum is that of independent particles, without local fields or spin–orbit coupling. The free electrons' damping isn't calculated, but taken as 0.1 eV. The transitions between bands are smeared by 0.1 eV, and their lifetimes, which would smooth peaks and dips, are left out.", "A reflectance is a flat surface's at normal incidence, and the colour is that of its mirror reflection in daylight. They and ε are means over polarisations. The film is free-standing and has that mean ε, and the sunlight is AM1.5G. The sphere is far smaller than the wavelength, and a value for a range is a mean over photon energy.", "Local fields would change ε most for light polarised perpendicular to its layers.", "The lowest plasmon is taken as the first energy at which ε₁ rises through zero with an ε₂ under 2, or under 5 if that zero is sharp. The strongest peak of energy loss can lie far higher. Over 8 eV ε₁ often grazes zero, so the plasmon can be many eV wide, and another zero could have counted. Its energy hasn't been tested against measurement."], "values": {"unscreened_plasma_energy_of_free_electrons_eV": 2.35, "least_unscreened_plasma_energy_over_polarisations_eV": 1.76, "polarisation_of_plasmon_and_onset": "in the direction in which the crystal conducts best", "lowest_plasmon_eV": 18.73, "interband_onset_eV": null, "reflectance_percent": {"450 nm": 45, "550 nm": 44, "633 nm": 45, "650 nm": 45}, "permittivity_at_633_nm": {"ε1": 8.4, "ε2": 17}, "interband_ε2": {"0.5 eV": 25, "0.75 eV": 16, "1 eV": 15, "1.25 eV": 19, "1.5 eV": 16, "2 eV": 17, "3 eV": 13, "5 eV": 9.4}, "colour_CIELAB": {"L*": 72, "a*": 1, "b*": 0, "C*": 1}, "sunlight_absorbed_by_an_opaque_piece_percent": 54, "daylight_through_a_10_nm_film_percent": 28, "width_of_hyperbolic_range_eV": 0.0, "absorption_of_a_small_sphere_in_water_um2_per_um3": {"400 to 700 nm": 14, "700 to 1350 nm": 5.4}, "mean_interband_ε2_from_800_to_2500_nm": 18}, "structure": {"cell": {"a": 12.007, "b": 3.968, "c": 10.983, "beta": 112.68}, "sites": [["Pt", "4i", 0.3334, 0, 0.6665], ["Ir", "2a", 0, 0, 0], ["Te", "4i", 0.005, 0, 0.2427], ["Te", "4i", 0.3283, 0, 0.4192], ["Te", "4i", 0.3409, 0, 0.9142]], "relaxed_in": "r²SCAN+rVV10", "starting_structure": "a calculated one from the Alexandria database"}, "ground_state": {"method": "r²SCAN+rVV10", "program": "dft", "energy_above_hull_meV_per_atom": 57, "magnetic_order": "none"}, "notes_on_the_results": {"notes": ["The free electrons' plasma energy is 2.35 eV (2.8 along b, 2.3 at 37° from c and 1.8 at 15° from a). The plasmon is given for light polarised in the direction in which the crystal conducts best. That polarisation's ε₁ first rises through zero at 0.86 eV, but with an ε₂ of 13 that is too damped to count as a plasmon. The lowest zero that is sharp, or has little loss, is the plasmon at 18.73 eV.", "Up to 8 eV, the mean ε₂ of the transitions between bands has local peaks of 20 at 1.3 eV and 10 at 5.3 eV. For light polarised in the direction in which the crystal conducts best, the ε₂ of the transitions between bands is already over 1 at 0.3 eV, the lowest energy that is looked at, so no onset is given. A clear window, in which it stays under 1 just above the plasmon, is looked for only where the plasmon lies under 5 eV.", "At 633 nm, by axis, ε is 3.1 + 10i at 11° from a, 9.4 + 20i at 34° from c and 13 + 20i along b. Depending on the polarisation, the reflectance runs from 38 to 49%, a contrast of 11 points.", "Between 0.5 and 5 eV, a small sphere of it in water absorbs with its most prominent peak at 3.96 eV, where its cross-section for each volume is 42 μm² per μm³ and ε is −1.3 + 7.2i for the polarisation that absorbs most. The sphere's plasmon needs ε₁ near −3.5 and a small ε₂.", "From 2.73 eV to 4.11 eV, ε₁ is negative for one polarisation and positive for another, and that is the widest of several such stretches. But to count as hyperbolic it has to be larger in size than ε₂ in both, and no such range is 0.05 eV wide. Within that stretch it comes nearest at 3.76 eV, where ε is −2.6 + 9.2i along b and 4.1 + 6.2i at 16° from a.", "The remaining notes are on the crystal's structure and ground state.", "The crystal lies 57 meV per atom above another structure of this formula, one built by analogy with a form of PdPt₂Te₆, in space group P-31m."]}, "run_times": {"this_property": ["r²SCAN+rVV10 single point with independent-particle optics (9 atoms, 288 k-points, 144-point k-mesh for the optics, 157 bands, k·p interpolation between the k-points): 26 s on 16 vCPUs (AMD EPYC)."]}}